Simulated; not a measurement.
{"formula": "SrCa2Pt2", "space_group": "P4/mbm", "property": "optical response and colour of a metal", "method": {"name": "r²SCAN", "program": "dft", "known_error": "In our tests on 21 metals, its reflectance near 633 nm missed the measured one by 4 percentage points in the median, but by 19 to 28 in copper, TiN and AuAl₂, and in an earlier test by 38 in VN."}, "notes": ["The spectrum is that of independent particles, without local fields or spin–orbit coupling. The free electrons' damping isn't calculated, but taken as 0.1 eV. The transitions between bands are smeared by 0.1 eV, and their lifetimes, which would smooth peaks and dips, are left out.", "A reflectance is a flat surface's at normal incidence, and the colour is that of its mirror reflection in daylight. They and ε are means over polarisations. The film is free-standing and has that mean ε, and the sunlight is AM1.5G. The sphere is far smaller than the wavelength, and a value for a range is a mean over photon energy.", "The lowest plasmon is taken as the first energy at which ε₁ rises through zero with an ε₂ under 2, or under 5 if that zero is sharp. The strongest peak of energy loss can lie far higher. Over 8 eV ε₁ often grazes zero, so the plasmon can be many eV wide, and another zero could have counted. Its energy hasn't been tested against measurement."], "structure": {"cell": {"a": 7.856, "c": 4.181}, "sites": [["Sr", "2a", 0, 0, 0], ["Ca", "4h", 0.1583, 0.6583, 0.5], ["Pt", "4g", 0.3753, 0.8753, 0]], "relaxed_in": "r²SCAN", "starting_structure": "a calculated one from the Alexandria database"}, "values": {"unscreened_plasma_energy_of_free_electrons_eV": 2.12, "least_unscreened_plasma_energy_over_polarisations_eV": 1.99, "polarisation_of_plasmon_and_onset": "along c", "lowest_plasmon_eV": 8.3, "interband_onset_eV": null, "reflectance_percent": {"450 nm": 47, "550 nm": 50, "633 nm": 50, "650 nm": 49}, "permittivity_at_633_nm": {"ε1": -0.55, "ε2": 17}, "interband_ε2": {"0.5 eV": 46, "0.75 eV": 35, "1 eV": 19, "1.25 eV": 20, "1.5 eV": 25, "2 eV": 16, "3 eV": 8.0, "5 eV": 5.3}, "plasmonic_quality_−ε1/ε2_at_633_nm": 0.03, "colour_CIELAB": {"L*": 76, "a*": -1, "b*": 4, "C*": 4}, "sunlight_absorbed_by_an_opaque_piece_percent": 48, "daylight_through_a_10_nm_film_percent": 31, "width_of_hyperbolic_range_eV": 0.0, "absorption_of_a_small_sphere_in_water_um2_per_um3": {"400 to 700 nm": 22, "700 to 1350 nm": 6.6}, "mean_interband_ε2_from_800_to_2500_nm": 28}, "ground_state": {"method": "r²SCAN", "program": "dft", "energy_above_hull_meV_per_atom": 74, "magnetic_order": "none"}, "notes_on_the_results": {"notes": ["The free electrons' plasma energy is 2.12 eV (2.0 across c and 2.4 along c). The plasmon is given for light polarised along c, where the crystal conducts best. That polarisation's ε₁ first rises through zero at 0.24 eV, but with an ε₂ of 71 that is too damped to count as a plasmon. The lowest zero that is sharp, or has little loss, is the plasmon at 8.30 eV.", "Up to 8 eV, the mean ε₂ of the transitions between bands has local peaks of 47 at 0.6 eV and 27 at 1.4 eV. For light polarised along c, the ε₂ of the transitions between bands is already over 1 at 0.3 eV, the lowest energy that is looked at, so no onset is given. A clear window, in which it stays under 1 just above the plasmon, is looked for only where the plasmon lies under 5 eV.", "At 633 nm, by axis, ε is −3.6 + 20i across c and 5.5 + 9.8i along c. Depending on the polarisation, it reflects 57% across c and 36% along c, a contrast of 21 points.", "The absorption of a small sphere of it in water has no strong, clear peak between 0.5 and 5 eV, but rises to 96 μm² per μm³ by 5 eV. The sphere's plasmon needs ε₁ near −3.5 and a small ε₂.", "From 0.61 eV to 1.66 eV, ε₁ is negative for one polarisation and positive for another, and that is the widest of several such stretches. But to count as hyperbolic it has to be larger in size than ε₂ in both, and no such range is 0.05 eV wide. Within that stretch it comes nearest at 1.09 eV, where ε is 17 + 19i across c and −14 + 15i along c."]}, "run_times": {"this_property": ["r²SCAN single point with independent-particle optics (10 atoms, 224 k-points, 112-point k-mesh for the optics, 189 bands, k·p interpolation between the k-points): 2.1 min on 4 vCPUs (Intel Xeon)."]}}